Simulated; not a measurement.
{"subject": "a clean grain boundary", "material": "MgO (rock salt)", "boundary": "Σ21 (111) twist boundary", "method": "Plane-wave PAW DFT in our DFT code, at 0 K, without vibrations or spin–orbit coupling. The cell is a periodic bicrystal of 210 atoms, with two equivalent boundaries about 18 Å apart. r²SCAN relaxed its atoms (to 0.01 eV/Å, from a shaken start in place of the program's test for saddles) and its third vector, with the other two held at r²SCAN's bulk lattice. The boundary's energy is the bicrystal's excess over the perfect crystal, on the same k-points in the plane. The work of separation is the energy to part one boundary into two faces in 2 times its repeat, so it has no plastic work and no larger reconstruction. The faces are as the cut leaves them, and may keep part of the boundary. They may also be rough, or rebuild within that repeat as they relax. r²SCAN relaxed the faces on a coarser mesh, and their energy is on one as fine as the bicrystal's. Wherever its k-points in the plane aren't the bicrystal's, the work counts from a further single point of the bicrystal on them. The values in HSE06 and PBEsol are single points on r²SCAN's structures, scaled evenly to each method's own bulk volume. The bicrystal's mesh has 9 k-points, a Gaussian smearing of 0.01 eV is extrapolated to none, and the smooth cutoff's middle is 540 eV in r²SCAN, 510 eV in HSE06 and 510 eV in PBEsol. The search for lower electronic states was on for these energies.", "search": "Potentials only proposed the structures. 529 trials, many with annealing, varied the grains' slide and the boundary's number of atoms, in one coincidence cell alone, at the crystal's own composition. Most ran on the learned potential NEP89, and the learned potential PET-MAD ranked the best. The first two searches, which were independent, ended on the same energy. r²SCAN relaxed 2 candidates, and this is the lowest that ended soundly, or the simplest within 0.003 J/m² plus 0.7% of it. The cut is the weaker in r²SCAN of the two weakest that the potential found in 542 trials, in the boundary's own repeat and a larger one. It tried flat and wavy cuts, and others from annealing which side each atom goes to, on a fitted count of broken bonds.", "lab_check": "Too few measurements could be compared to pass or fail our energies of oxides' boundaries. The mean error of r²SCAN was 0.83 J/m² for 2 loosely measured polycrystals, MgO and Al₂O₃ (45% of their size). Two or three ordered boundaries stood for each.", "our_tests": "These are of samples from all our crystals. Of 62 boundaries searched again, about three times as long and from other seeds, 4 fell by 3 to 5% in energy and no other by over 1%. In 30, grains 1.7 times as thick changed the energy by 1.3% on average (at most 6.5%), and the excess volume by 0.03 Å (10% of its mean). Relaxing 13 again, with no symmetry and the program's own tolerances and test for saddles, left 12 within 0.5%, while one grain of the other transformed. On six, VASP's r²SCAN was within 3% of our DFT code's in the work of separation, and in the energy within 4%, or 0.003 J/m² for a twin of 0.02.", "doubts": ["Its work of separation is an upper bound, as a larger repeat or a further search may find a weaker cut."], "geometry": {"disorientation_deg": 21.8, "lower_grain's_directions": {"x": "[5-4-1]", "y": "[12-3]"}, "r²SCAN_lattice_constants_A": [4.204, 4.204, 4.204], "in_series": ["twist on (111), at 21.8° (the twist angle)"]}, "boundary_energy_J_m2": {"r²SCAN": 1.453, "HSE06": 1.42, "PBEsol": 1.351}, "work_of_separation_J_m2": {"r²SCAN": 3.35, "HSE06": 3.06, "PBEsol": 3.15}, "agreement": "The methods agree on the sign of the boundary's energy, and span 7% of r²SCAN's value. The methods agree on the sign of the work of separation, and span 9% of r²SCAN's value.", "r²SCAN_plain_faces": {"about": "r²SCAN relaxed the perfect crystal's slab, 14 Å thick or more and in its smallest repeat, at the flat cut on this plane that the potential found weakest. Where the grains' planes differ, it's the mean of their two slabs. Those faces may be polar, and then lie far above the reconstructed ones that a real crystal would have. The work to those faces is the work of that cleaving less the boundary's energy.", "work_of_cleaving_the_perfect_crystal_J_m2": 11.49, "work_of_separation_to_those_faces_J_m2": 10.04}, "r²SCAN_form": {"about": "A bond joins unlike atoms within 2.63 Å, so any between like atoms go uncounted. An atom is disturbed if its nearest shells, of twelve or more atoms, lie, as a root mean square, over a tenth of the shortest bond from their places in either grain. A hole's radius is the distance from its middle to the nearest nucleus. Counts are for one boundary.", "excess_volume_A3_per_A2": 0.2, "repeat_in_coincidence_cells": 1, "repeat's_area_A2": 53.6, "the_boundary's_plane_is": "no mirror or glide plane", "disturbed_atoms_per_nm2": 50.4, "net_bonds_missing_per_nm2": 9.3, "bonds_cut_in_separation_per_nm2": 39.2, "shortest_distances_A": {"bicrystal": {"Mg–Mg": 2.66, "Mg–O": 1.83, "O–O": 2.7}, "bulk": {"Mg–Mg": 2.97, "Mg–O": 2.1, "O–O": 2.97}}, "roomiest_hole's_radius_A": {"bicrystal": 1.94, "bulk": 1.82}}, "r²SCAN_sites": {"about": "The 12 most disturbed of the boundary's unlike sites, and then the bulk's.", "columns": ["element", "height_over_the_boundary_A", "in_each_repeat", "bonds", "shortest_bond_A", "mean_bond_A", "voronoi_volume_A3", "bader_charge_e"], "rows": [["Mg", -0.93, 1, 4, 1.83, 1.93, 10.5, 1.71], ["O", 0.9, 1, 4, 1.83, 1.93, 10.6, -1.71], ["Mg", -0.7, 3, 5, 1.92, 2.08, 10.1, 1.73], ["O", 0.73, 3, 5, 1.92, 2.07, 10.0, -1.73], ["Mg", -0.55, 3, 6, 1.93, 2.14, 9.8, 1.74], ["O", -1.93, 3, 6, 2.06, 2.11, 9.3, -1.74], ["O", 0.6, 3, 6, 1.93, 2.13, 9.6, -1.74], ["Mg", 1.93, 3, 6, 2.05, 2.1, 9.2, 1.74], ["O", -1.93, 3, 6, 1.97, 2.12, 9.4, -1.75], ["Mg", 1.92, 3, 6, 1.97, 2.11, 9.4, 1.74], ["O", -1.87, 1, 6, 2.11, 2.13, 9.6, -1.74], ["Mg", 1.89, 1, 6, 2.1, 2.12, 9.6, 1.74], ["Mg", "bulk", null, 6, 2.1, 2.1, 9.3, 1.74], ["O", "bulk", null, 6, 2.1, 2.1, 9.3, -1.74]]}, "band_edges_eV": {"about": "The bicrystal's levels are of its sampled k-points alone, which can miss their extremes by tenths of an eV, and a level within about 0.05 eV of an edge can't be told from it. The grains' edges are the perfect crystal's, aligned by the potentials at the atoms in their middles, and where the grains differ, the edge nearer to midgap is taken, and their offset alone narrows the cell's gap. A level beyond its edge, or a gap wider than the crystal's, comes from that sampling or the thin grains, and means only that no level was found in the gap there.", "r²SCAN": {"gap": 4.71, "the_perfect_crystal's_gap": 5.69, "highest_filled_level_over_the_valence_edge": 0.03, "lowest_empty_level_over_the_conduction_edge": -0.07, "upper_grain's_edges_over_the_lower's": 0.88}, "HSE06": {"gap": 5.58, "the_perfect_crystal's_gap": 6.55, "highest_filled_level_over_the_valence_edge": 0.02, "lowest_empty_level_over_the_conduction_edge": -0.07, "upper_grain's_edges_over_the_lower's": 0.88}, "PBEsol": {"gap": 3.75, "the_perfect_crystal's_gap": 4.62, "highest_filled_level_over_the_valence_edge": 0.04, "lowest_empty_level_over_the_conduction_edge": -0.03, "upper_grain's_edges_over_the_lower's": 0.8}}, "r²SCAN_other_forms": [{"repeat_in_coincidence_cells": 1, "boundary_energy_J_m2": 1.609, "excess_volume_A3_per_A2": 0.53}], "r²SCAN_structure": {"about": "The relaxed bicrystal, in Cartesian Å. One boundary lies at z = 18.40, and the other at about 0.", "cell": [[6.811, 3.932, 0.0], [-6.811, 3.932, 0.0], [-0.974, -0.561, 36.802]], "atoms": ["Mg -5.86 4.43 0.55", "Mg -0.42 3.10 0.55", "Mg 4.82 4.55 0.55", "Mg 2.64 2.54 0.70", "Mg -1.06 5.99 0.70", "Mg -3.03 3.54 0.70", "Mg 1.78 5.34 0.94", "O -0.49 1.40 1.87", "O 4.41 3.07 1.93", "O -4.38 4.81 1.93", "O -1.49 4.19 1.93", "O 0.50 6.45 1.93", "O -3.43 1.96 1.93", "O 1.46 3.67 1.93", "Mg -1.78 2.50 3.12", "Mg 6.02 3.66 3.12", "Mg 1.11 1.98 3.12", "Mg -2.76 5.34 3.12", "Mg -4.71 3.12 3.16", "Mg 0.14 4.76 3.16", "Mg 3.11 4.20 3.16", "O -0.17 3.08 4.35", "O -6.00 4.22 4.35", "O 4.71 4.77 4.35", "O 2.76 2.53 4.35", "O -3.09 3.65 4.35", "O -1.13 5.90 4.35", "O 1.78 5.34 4.36", "Mg -4.38 4.78 5.56", "Mg -1.47 4.21 5.56", "Mg 4.38 3.09 5.56", "Mg -0.49 1.40 5.56", "Mg 1.46 3.65 5.56", "Mg -3.41 1.97 5.56", "Mg 0.49 6.46 5.56", "O -1.78 2.53 6.77", "O 1.13 1.97 6.77", "O 6.00 3.65 6.77", "O -2.76 5.34 6.78", "O 0.16 4.77 6.78", "O -4.70 3.09 6.78", "O 3.08 4.21 6.78", "Mg -1.13 5.90 7.99", "Mg -3.08 3.65 7.99", "Mg 4.70 4.77 7.99", "Mg 2.76 2.53 7.99", "Mg 1.78 5.34 7.99", "Mg -0.16 3.09 7.99", "Mg -6.00 4.21 7.99", "O -4.38 4.78 9.20", "O -0.49 1.40 9.20", "O 1.46 3.65 9.20", "O -3.41 1.97 9.20", "O 4.38 3.09 9.20", "O 0.49 6.46 9.20", "O -1.46 4.21 9.20", "Mg 1.13 1.97 10.42", "Mg 3.08 4.21 10.42", "Mg -4.70 3.09 10.42", "Mg -2.76 5.34 10.42", "Mg -1.78 2.53 10.42", "Mg 0.16 4.77 10.42", "Mg 6.00 3.65 10.42", "O 2.76 2.53 11.63", "O -0.16 3.09 11.63", "O 4.70 4.77 11.63", "O -3.08 3.65 11.63", "O 1.78 5.34 11.63", "O -1.13 5.90 11.63", "O -6.00 4.21 11.63", "Mg -1.46 4.21 12.84", "Mg -3.40 1.96 12.84", "Mg -0.49 1.41 12.84", "Mg 0.49 6.46 12.84", "Mg 4.38 3.08 12.84", "Mg 1.47 3.65 12.84", "Mg -4.38 4.78 12.84", "O -1.78 2.53 14.05", "O -2.76 5.33 14.06", "O 3.09 4.21 14.06", "O 1.13 1.97 14.06", "O 0.17 4.78 14.06", "O 6.00 3.64 14.06", "O -4.71 3.09 14.06", "Mg -2.10 0.81 15.25", "Mg -0.14 3.11 15.25", "Mg -3.11 3.66 15.25", "Mg 2.76 2.53 15.28", "Mg 1.78 5.36 15.29", "Mg -6.02 4.20 15.29", "Mg -1.11 5.89 15.29", "O -0.50 1.42 16.47", "O -3.39 1.97 16.47", "O -1.46 4.19 16.47", "O -4.41 4.79 16.47", "O 4.38 3.05 16.47", "O 1.49 3.67 16.47", "O 0.49 6.46 16.53", "Mg -1.78 2.53 17.47", "Mg -2.64 5.32 17.71", "Mg 1.06 1.87 17.71", "Mg 3.03 4.32 17.71", "Mg -4.82 3.32 17.85", "Mg 5.86 3.44 17.85", "Mg 0.42 4.76 17.85", "O 2.02 5.70 19.00", "O -0.94 5.51 19.00", "O 0.38 0.30 19.00", "O 4.15 3.66 19.13", "O -3.77 4.69 19.13", "O 1.08 3.17 19.13", "O -1.78 2.53 19.30", "Mg 0.49 6.46 20.29", "Mg -3.37 3.08 20.32", "Mg -1.47 0.88 20.32", "Mg -0.51 3.63 20.32", "Mg -2.44 5.92 20.34", "Mg 2.42 4.19 20.34", "Mg 1.48 1.40 20.34", "O -1.12 7.04 21.52", "O 0.79 4.78 21.52", "O -5.02 3.63 21.52", "O 2.76 2.53 21.53", "O -3.11 1.40 21.55", "O -0.15 1.95 21.55", "O -2.10 4.24 21.55", "Mg -0.81 5.34 22.75", "Mg 0.17 0.28 22.75", "Mg 2.10 5.90 22.75", "Mg 1.13 3.09 22.75", "Mg 4.06 3.66 22.75", "Mg -3.73 4.77 22.75", "Mg -1.78 2.53 22.75", "O 1.46 1.40 23.96", "O -2.43 5.91 23.96", "O 2.43 4.21 23.96", "O 0.49 6.46 23.96", "O -1.46 0.84 23.97", "O -0.49 3.65 23.96", "O -3.41 3.09 23.96", "Mg 2.76 2.53 25.18", "Mg -2.11 4.21 25.18", "Mg 0.81 4.77 25.18", "Mg -3.08 1.41 25.18", "Mg -0.16 1.96 25.18", "Mg -5.03 3.65 25.18", "Mg -1.14 7.02 25.18", "O -3.73 4.78 26.39", "O 0.16 0.28 26.39", "O 1.13 3.09 26.39", "O -4.70 1.97 26.39", "O -0.81 5.34 26.39", "O 4.05 3.65 26.39", "O -1.78 2.53 26.39", "Mg -3.41 3.09 27.60", "Mg -0.49 3.65 27.60", "Mg 2.43 4.21 27.60", "Mg 0.49 6.46 27.60", "Mg -1.46 0.84 27.60", "Mg -2.43 5.90 27.60", "Mg 1.46 1.40 27.60", "O 2.76 2.53 28.82", "O -1.14 7.02 28.82", "O -2.11 4.21 28.82", "O -3.08 1.41 28.82", "O 0.81 4.78 28.82", "O -0.16 1.97 28.82", "O -5.03 3.65 28.82", "Mg -1.78 2.53 30.03", "Mg -4.70 1.97 30.03", "Mg -0.81 5.34 30.03", "Mg 4.05 3.65 30.03", "Mg 0.16 0.28 30.03", "Mg 1.13 3.09 30.03", "Mg -3.73 4.78 30.03", "O 0.49 6.46 31.24", "O -0.49 3.65 31.24", "O 2.43 4.21 31.24", "O -2.44 5.90 31.25", "O 1.46 1.40 31.25", "O -3.40 3.09 31.25", "O -1.46 0.84 31.25", "Mg 0.81 4.78 32.45", "Mg -2.10 4.22 32.46", "Mg -5.03 3.64 32.46", "Mg 2.75 2.53 32.46", "Mg -1.14 7.03 32.46", "Mg -0.16 1.96 32.46", "Mg -3.08 1.41 32.46", "O -4.68 1.97 33.65", "O -0.83 5.35 33.65", "O 1.13 3.07 33.65", "O -3.73 4.78 33.67", "O 0.14 0.26 33.69", "O -1.76 2.52 33.69", "O 4.05 3.67 33.69", "Mg -2.46 5.90 34.87", "Mg 1.47 1.38 34.87", "Mg -3.39 3.11 34.87", "Mg 2.40 4.23 34.89", "Mg 0.49 6.43 34.89", "Mg -0.46 3.67 34.89", "Mg -1.46 0.84 34.92", "O 0.81 4.77 35.91", "O -5.12 3.65 36.08", "O 2.80 2.61 36.08", "O -2.06 4.14 36.08", "O -2.99 1.60 36.21", "O -0.03 1.79 36.21", "O -1.35 7.00 36.21"]}, "run_times": ["search for the boundary's low forms, on the learned potential NEP89 (in LAMMPS) and the learned potential PET-MAD, 2 runs: 650 to 733 s each on 16 vCPUs (AMD EPYC).", "r²SCAN relaxation of the bulk, in our DFT code (2 atoms): 5 s on 16 vCPUs (AMD EPYC).", "r²SCAN relaxation of one form of the boundary, with single points of it and of the perfect crystal, in our DFT code, 2 runs (206 to 210 atoms): 617 to 628 s each on 16 vCPUs (Intel Xeon).", "r²SCAN single points of the bicrystal and the perfect crystal, in our DFT code (210 atoms): 263 s on 32 vCPUs (Intel Xeon).", "search for the weakest cut, on the learned potential PET-MAD, 2 runs (210 to 420 atoms): 150 to 607 s each on 16 vCPUs (AMD EPYC, Intel Xeon).", "r²SCAN relaxation and single point of the cleaved cell, in our DFT code, 2 runs (210 atoms): 2,601 to 5,081 s each on 32 vCPUs (AMD EPYC, Intel Xeon).", "r²SCAN relaxation and single point of the cleaved cell, in our DFT code, 4 runs (420 atoms): 39 to 60 s each on one H100.", "search for the weakest cut, which found no neutral one: 28 s on 16 vCPUs (AMD EPYC).", "search for the weakest cut, by annealing on broken bonds and then on the learned potential PET-MAD (420 atoms): 1,936 s on 16 vCPUs (AMD EPYC).", "r²SCAN single point of the bicrystal, on the k-points of its wider cleaved cell, in our DFT code (210 atoms): 13 s on one H100.", "HSE06 relaxation of the bulk, in our DFT code (2 atoms): 25 s on 16 vCPUs (AMD EPYC).", "HSE06 single points of the bicrystal and the perfect crystal, in our DFT code (210 atoms): 128 s on one H100.", "HSE06 single point of the cleaved cell, in our DFT code (420 atoms): 223 s on one H100.", "HSE06 single point of the bicrystal, on the k-points of its wider cleaved cell, in our DFT code (210 atoms): 89 s on one H100.", "PBEsol relaxation of the bulk, in our DFT code (2 atoms): 5 s on 16 vCPUs (AMD EPYC).", "PBEsol single points of the bicrystal and the perfect crystal, in our DFT code (210 atoms): 18 s on one H100.", "PBEsol single point of the cleaved cell, in our DFT code (420 atoms): 21 s on one H100.", "PBEsol single point of the bicrystal, on the k-points of its wider cleaved cell, in our DFT code (210 atoms): 13 s on one H100.", "r²SCAN single points of the bicrystal and the perfect crystal, in our DFT code (206 atoms): 21 s on one H100.", "search for the perfect crystal's weakest flat cut, on the learned potential PET-MAD (12 atoms): 25 s on 8 vCPUs (AMD EPYC).", "r²SCAN relaxation and single point of the cleaved cell, in our DFT code (12 atoms): 430 s on 8 vCPUs (Intel Xeon)."]}